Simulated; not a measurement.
{"formula": "NbOI3", "space_group": "C2", "property": "piezoelectric response", "method": {"name": "r²SCAN+rVV10, from the Berry phases and stresses of strained cells, the Born charges and the vibrations at Γ, at 0 K, with the response to a field in r²SCAN", "program": "dft", "known_error": "In our tests of r²SCAN on three crystals like wurtzite, d₃₃ was 2 to 20% from the measured one, and a soft crystal's coefficients, or those whose electrons' and atoms' parts largely cancel, can be much further off."}, "notes": ["The coefficients are the independent ones of one domain, in Voigt's notation, with x along a and y in the plane of a and b. e is for a held strain, and d for a free crystal. Both change sign in the inverted crystal.", "The values leave out spin–orbit coupling."], "caution": "The crystal's structure or ground state is in some doubt; see the notes after the results.", "values": {"largest_longitudinal_e_C_per_m2": 2.61, "largest_longitudinal_d_pC_per_N": 39.2, "largest_shear_d_pC_per_N": 37.8, "size_of_hydrostatic_d_pC_per_N": 24.4, "largest_longitudinal_g_mV_m_per_N": 197, "largest_thickness_coupling_k2_percent": 50.1, "largest_shear_thickness_coupling_k2_percent": 12.3, "largest_clamped_film_e31f_C_per_m2": 0.5, "largest_harvesting_figure_GPa": 2.7, "e_C_per_m2": {"e14": 0.0, "e16": -0.03, "e21": -0.01, "e22": -2.61, "e23": 0.02, "e25": 0.0, "e34": -0.03, "e36": 0.0}, "d_pC_per_N": {"d14": 0.0, "d16": -3.5, "d21": 4.5, "d22": -39.2, "d23": 10.3, "d25": 2.6, "d34": -3.1, "d36": -0.2}, "elastic_constants_GPa": {"C11": 24.4, "C12": 4.8, "C13": 5.7, "C22": 69.6, "C23": 9.9, "C33": 37.4, "C44": 10.6, "C55": 5.9, "C66": 8.9, "C15": 1.7, "C25": 0.3, "C35": -0.8, "C46": 0.5}}, "structure": {"cell": {"a": 14.592, "b": 3.929, "c": 12.611, "beta": 120.01}, "sites": [["Nb", "4c", 0.1238, 0, 0.1963], ["O", "4c", 0.1176, 0.5421, 0.1869], ["I", "4c", 0.1048, 0.0567, 0.9548], ["I", "4c", 0.1082, 0.0491, 0.3974], ["I", "4c", 0.1671, 0.5501, 0.7093]], "relaxed_in": "r²SCAN+rVV10", "starting_structure": "a calculated one from the Materials Project"}, "ground_state": {"method": "r²SCAN+rVV10", "program": "dft", "energy_above_hull_meV_per_atom": 1, "magnetic_order": "none"}, "notes_on_the_results": {"notes": ["The longitudinal e is largest in size along b, at −2.61 C/m². Of that, −0.02 comes from the electrons with the atoms held, and −2.59 from the atoms' shifts, to which the vibration at 576 cm⁻¹ (90% O, by kinetic energy) gives −1.96.", "A plate's most nearly longitudinal thickness vibration has a coupling k² of up to 50.1%, with the plate's normal along b. Along it, the static permittivity with the cell held is 11.0, and the stiffness against stretching is 70 GPa. A shear thickness vibration's k² is up to 12.3%, with the normal along (x, y, z) = (−0.09, 0.48, 0.87). Its motion is along (x, y, z) = (0.05, 0.74, −0.67), with an e of 0.47 C/m² in size and a stiffness at zero field of 18.8 GPa. The static permittivity along that normal is 9.6.", "In a film that its substrate holds in the plane, the transverse coefficient e₃₁,f, which is the charge on its faces for a stretch in the plane, is up to 0.50 C/m² in size, with the film's normal along (x, y, z) = (0.15, 0.37, 0.92). With that normal, e₃₁,f is −0.50 C/m² for a stretch along (x, y, z) = (−0.05, 0.93, −0.37), against 0.00 for one across that. Of the −0.50, +0.09 comes from the electrons with the atoms held, and −0.59 from the atoms' shifts, to which the vibration at 576 cm⁻¹ (90% O, by kinetic energy) gives −0.41. The harvesting figure e₃₁,f²/ε is up to 2.7 GPa, with the normal along (x, y, z) = (0.00, 0.34, 0.94), where the film's relative permittivity is 10.2.", "In size, the largest longitudinal d is 39.2 pC/N, along b. The largest voltage coefficient g of a plate with electrodes on its faces, which is d over the free crystal's permittivity, both along its normal, is 197 mV m/N, along b. The largest shear coefficient of any cut is 37.8 pC/N in size, with the field along (x, y, z) = (0.12, 0.81, 0.57), and the shear in a plane that contains the field. The hydrostatic coefficient, which is the polarisation that an equal pressure on all sides gives, is 24.4 pC/N in size. For a field along the polar axis, in whichever sense gives the larger result, the least of the three principal strain coefficients is −10.6 pC/N.", "The remaining notes are on the crystal's structure and ground state.", "At its size, the gap in r²SCAN+rVV10 is typically 20 to 40% too narrow, by our tests, and can be under half the real one."]}, "run_times": {"this_property": ["r²SCAN+rVV10 finite-difference Γ-point phonons with their ground state (10 atoms, 108 k-points): 3.5 min on 16 vCPUs (AMD EPYC).", "r²SCAN DFPT permittivity and Born charges with their ground state (10 atoms, 108 k-points, further k-points of its own for the field's response): 50 s on 16 vCPUs (AMD EPYC).", "r²SCAN+rVV10 single point with Berry-phase polarisation, 9 runs (10 atoms, 9×9×9 k-mesh): 36 to 80 s each on 16 vCPUs (AMD EPYC), summing to 8.6 min.", "Together these used 3.5 vCPU-hours."]}}